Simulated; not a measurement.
{"formula": "TlAg5Te4", "space_group": "Immm", "property": "optical response and colour of a metal", "method": {"name": "r²SCAN+rVV10", "program": "dft", "known_error": "In our tests on 21 metals, its reflectance near 633 nm missed the measured one by 4 percentage points in the median, but by 19 to 28 in copper, TiN and AuAl₂, and in an earlier test by 38 in VN."}, "notes": ["The spectrum is that of independent particles, without local fields or spin–orbit coupling. The free electrons' damping isn't calculated, but taken as 0.1 eV. The transitions between bands are smeared by 0.1 eV, and their lifetimes, which would smooth peaks and dips, are left out.", "A reflectance is a flat surface's at normal incidence, and the colour is that of its mirror reflection in daylight. They and ε are means over polarisations. The film is free-standing and has that mean ε, and the sunlight is AM1.5G. The sphere is far smaller than the wavelength, and a value for a range is a mean over photon energy. The dip is the lowest clear local minimum from 390 to 750 nm, and its place is only rough.", "r²SCAN+rVV10 puts the filled d bands of Ag too high, so any transitions from them begin too low, in a true metal by some tenths of an eV.", "The lowest plasmon is taken as the first energy at which ε₁ rises through zero with an ε₂ under 2, or under 5 if that zero is sharp. The strongest peak of energy loss can lie far higher. Over 8 eV ε₁ often grazes zero, so the plasmon can be many eV wide, and another zero could have counted. Its energy hasn't been tested against measurement."], "structure": {"cell": {"a": 4.258, "b": 8.433, "c": 15.204}, "sites": [["Tl", "2a", 0, 0, 0], ["Ag", "2d", 0.5, 0, 0.5], ["Ag", "8l", 0, 0.277, 0.3176], ["Te", "4h", 0, 0.2106, 0.5], ["Te", "4i", 0, 0, 0.2175]], "relaxed_in": "r²SCAN+rVV10", "starting_structure": "a calculated one from the Alexandria database"}, "values": {"unscreened_plasma_energy_of_free_electrons_eV": 2.81, "least_unscreened_plasma_energy_over_polarisations_eV": 1.62, "polarisation_of_plasmon_and_onset": "along a", "lowest_plasmon_eV": 12.68, "interband_onset_eV": null, "reflectance_percent": {"450 nm": 31, "550 nm": 27, "633 nm": 30, "650 nm": 30}, "permittivity_at_633_nm": {"ε1": 5.5, "ε2": 5.6}, "dip_in_reflectance": {"wavelength_nm": 540, "reflectance_percent": 27}, "interband_ε2": {"0.5 eV": 31, "0.75 eV": 20, "1 eV": 16, "1.25 eV": 10, "1.5 eV": 6.1, "2 eV": 5.7, "3 eV": 11, "5 eV": 7.4}, "colour_CIELAB": {"L*": 60, "a*": 5, "b*": -5, "C*": 8}, "sunlight_absorbed_by_an_opaque_piece_percent": 60, "daylight_through_a_10_nm_film_percent": 55, "width_of_hyperbolic_range_eV": 0.0, "absorption_of_a_small_sphere_in_water_um2_per_um3": {"400 to 700 nm": 12, "700 to 1350 nm": 11}, "mean_interband_ε2_from_800_to_2500_nm": 15}, "ground_state": {"method": "r²SCAN+rVV10", "program": "dft", "energy_above_hull_meV_per_atom": 81, "magnetic_order": "none"}, "notes_on_the_results": {"notes": ["The free electrons' plasma energy is 2.81 eV (3.6 along a, 2.9 along b and 1.6 along c). The plasmon is given for light polarised along a, where the crystal conducts best. That polarisation's ε₁ first rises through zero at 1.92 eV, but with an ε₂ of 4.1 that is too damped to count as a plasmon. With such a loss a zero counts only if its width is under a fifth of its energy, and this one's width is 0.93 eV. The lowest zero that is sharp, or has little loss, is the plasmon at 12.68 eV.", "Up to 8 eV, the mean ε₂ of the transitions between bands has a local peak of 12 at 3.9 eV. For light polarised along a, the ε₂ of the transitions between bands is already over 1 at 0.3 eV, the lowest energy that is looked at, so no onset is given. A clear window, in which it stays under 1 just above the plasmon, is looked for only where the plasmon lies under 5 eV.", "At 633 nm, by axis, ε is 0.41 + 3.9i along a, 6.3 + 9.6i along b and 9.7 + 3.3i along c. Depending on the polarisation, it reflects 25% along a, 35% along b and 28% along c, a contrast of 10 points.", "Between 0.5 and 5 eV, a small sphere of it in water absorbs with its most prominent peak at 1.63 eV, where its cross-section for each volume is 19 μm² per μm³ and ε is −3.2 + 4.9i for the polarisation that absorbs most. By 5 eV that cross-section has risen further, to 65. The sphere's plasmon needs ε₁ near −3.5 and a small ε₂.", "From 3.34 eV to 5.27 eV, ε₁ is negative for one polarisation and positive for another, and that is the widest of several such stretches. But to count as hyperbolic it has to be larger in size than ε₂ in both, and no such range is 0.05 eV wide. Within that stretch it comes nearest at 4.13 eV, where ε is 2.5 + 11i along a, −2.5 + 10i along b and 3.1 + 12i along c."]}, "run_times": {"this_property": ["r²SCAN+rVV10 single point with independent-particle optics (10 atoms, 225 k-points, 162 bands, k·p interpolation between the k-points): 3.2 min on 4 vCPUs (Intel Xeon)."]}}